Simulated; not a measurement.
{"formula": "SrMnZrN3", "space_group": "P2_1/m", "property": "effective masses", "method": {"name": "r²SCAN without spin–orbit coupling or phonons, as the bare bands' conductivity masses, averaged over each edge's carriers at 300 K", "program": "The DFT code and BoltzTraP2 26.3.1", "known_error": "We have no test on magnets, whose masses depend strongly on the functional."}, "notes": ["A carrier's mass is the harmonic mean over directions.", "The distance to the next band is the least at one k-point, among the states within 0.1 eV of the edge.", "The moments are held in their order, which a real crystal may have lost at 300 K. Another order, even of nearly the same energy, can halve or double a heavy mass.", "Coordinates of k are in the reciprocal axes of the conventional cell.", "The remaining notes are on the crystal's structure and ground state.", "r²SCAN can choose the wrong magnetic order, or give one to a crystal that really has none."], "caution": "Some of these results are doubtful; see the notes after them.", "values": {"electron_mass_mₑ": 1.2, "electron_masses_by_direction_mₑ": {"at 11° from [101]": 0.66, "at 17° from [10−1]": 1.7, "along b": 3.2}, "electron_density_of_states_mass_mₑ": 1.6, "effective_density_of_conduction_states_at_300_K_per_cm3": 5.3e+19, "conduction_bottom_at": "zone-boundary point k = (0, 0.5, 0)", "distance_to_the_next_conduction_band_of_its_spin_eV": 0.48, "hole_mass_mₑ": 0.91, "hole_masses_by_direction_mₑ": {"along b": 0.41, "along [101]": 1.2, "at 6° from [10−1]": 33}, "hole_density_of_states_mass_mₑ": 1.8, "effective_density_of_valence_states_at_300_K_per_cm3": 6.2e+19, "valence_top_at": "Γ", "distance_to_the_next_valence_band_of_its_spin_eV": 0.35}, "structure": {"cell": {"a": 7.063, "b": 3.457, "c": 7.799, "beta": 103.68}, "sites": [["Sr", "2e", 0.1831, 0.25, 0.1943], ["Mn", "2e", 0.0874, 0.25, 0.6041], ["Zr", "2e", 0.6532, 0.25, 0.1405], ["N", "2e", 0.1306, 0.25, 0.8536], ["N", "2e", 0.5574, 0.25, 0.8638], ["N", "2e", 0.8343, 0.25, 0.4409]], "relaxed_in": "r²SCAN", "starting_structure": "a calculated one from the Alexandria database"}, "ground_state": {"method": "r²SCAN", "program": "dft", "energy_above_hull_meV_per_atom": 86, "magnetic_order": "antiferromagnetic"}, "notes_on_the_results": {"notes": ["The gap of these bands, 0.26 eV, is well under HSE06's, 1.21, but HSE06 can overstate the gaps of such compounds, so either may be the nearer.", "The real crystal may be a metal, without these band edges.", "The remaining notes are on the crystal's structure and ground state.", "Calculated moments can open a gap as narrow as this crystal's in one that is really a metal, as r²SCAN's do in TaSe₂, though a real gap may also be wider."]}, "run_times": {"this_property": ["r²SCAN single point with band energies, 5 runs (12 atoms, 210 k-points, spin-polarised): from 26 s (bands at 88 k-points) to 42 s (bands at 320 k-points) on 16 vCPUs (AMD EPYC), summing to 2.9 min.", "BoltzTraP2, band interpolation and Boltzmann transport (12 atoms, 6 bands, 595 irreducible k-points): 7 s on 4 vCPUs (AMD EPYC).", "Together these used 46 vCPU-minutes."]}}